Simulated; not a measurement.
{"fragment": "Ru", "formula": "Ru", "covered_by": "CH3*, 6 in the cell, or 5.6 a nm²", "face": "RuAl(100)", "about": "Part of a network of reactions for the thermal atomic layer deposition of RuAl on itself. The slab was cut from the crystal at rev-vdW-DF2's lattice (a = 2.993 Å), and is 8.8 Å thick, with its lowest 57% of atoms held and Al outermost. In rev-vdW-DF2 it had the lowest surface energy of 8 endings of 5 low-index faces that aren't polar, each in its smallest cell, at chemical potentials midway between those of the film's equilibria with its two neighbouring solids. In rev-vdW-DF2's tests of this slab with Cl, CO and an adatom, a finer k-mesh than the energies' moved an energy of adsorption by up to 0.02 eV (0.9%), a wider cell (where the site was the same) by 0.02 eV (0.9%), and more held layers by 0.02 eV (1.2%), where the percentages are of those energies' mean size.", "method": "Plane-wave PAW DFT in our DFT code. rev-vdW-DF2 made the structures and vibrations, from starts that learned potentials proposed, and r²SCAN+rVV10, optB88-vdW and RPBE are single points on those structures. optB88-vdW is close kin to rev-vdW-DF2, so their agreement shows little. RPBE has no dispersion, so it binds large fragments too weakly, to the slab and to each other. A star marks what is adsorbed. Energies are electronic, with no zero-point energy unless they say so. PET-MAD ran with D3 dispersion. The slab is Al48Ru36, with its lowest 48 atoms held, in a cell of 1.07 nm² by 25 Å, with a dipole correction. Its k-mesh is 2×2 shifted for structures and 3×3 for energies, which are extrapolated from a Gaussian smearing of 0.2 eV. Each energy had a search for lower electronic states. rev-vdW-DF2's also tested for a magnet, and the other methods have spin only where it found one. In a bond or a structure the slab's atoms are marked (s) and the layer's (l), and z is from the slab's highest atom under the layer alone. Atoms count as bonded within 1.22 times the sum of their covalent radii plus 0.1 Å, and hollows of different stacking aren't told apart. Wavenumbers are with the slab held still, so by the reduced mass the stretch of a bond to one of its atoms is too low, by up to about half where that atom is much the lighter. The layer is held still too, so the stretch of a heavy atom's bond to one of its light atoms can be several times too low. The layer's copies are spectators, and whatever the equation names is added to them. Every structure has that same count, which stay whole on the slab but are arranged anew, and its energy is taken against the layer alone, as its own search arranged it, which needn't be the lowest way. What is added can squeeze the spectators into the rest of a small cell, which can cost more than on a wide face at this coverage. Only a metal atom that is added, bare or in a complex, may bond to spectators, and not if one of its ligands is their like. Any other bond to one counts as another species, and so as another step. Whether such a layer would form, or last at a process's temperature, isn't tested here.", "the_layer_alone_in_rev-vdW-DF2": {"copies_by_their_bonds": {"C to 1 Al": 6}}, "known_errors": ["Against 9 binding energies of H, O and small molecules on Ru, Rh and Ir, derived from measurements, the mean absolute error was 0.33 eV (29% of the mean size) in rev-vdW-DF2, 0.49 (43%) in r²SCAN+rVV10, 0.33 (29%) in optB88-vdW and 0.29 (25%) in RPBE. In rev-vdW-DF2, all of them were too strong. RPBE's error is mostly that of NH₃ and two alkanes, which it binds too weakly or not at all. In rev-vdW-DF2, 7 differences between them of over 0.2 eV (0.61 on average) were 25% off, and 100% had the right sign. So rev-vdW-DF2 missed our pass mark (0.2 eV and 25%, with differences under 50% off and 85% right in sign). Trends between faces are barely tested. No measured case had a halogen, a precursor or a large ligand, or was on Mo or a compound.", "That check is of clean faces. Among spectators only two values were checked, water's binding among O on Ru and CO's barrier to burning among O on Rh (with 0.44 of a layer, against the measured 0.5), and the mean absolute error was 0.18 eV (20% of the mean size) in rev-vdW-DF2, 0.33 (37%) in r²SCAN+rVV10, 0.18 (21%) in optB88-vdW and 0.27 (30%) in RPBE. These are too few for a pass.", "A lower arrangement may exist. A fragment that is no step's reactant has seldom had such a start.", "Of 161 random states and tops on covered faces, a search twice as long from another seed found one lower by over 0.1 eV for 29 (18%), by 1.12 eV at most, and only a higher one for 25. It found one for 1 of the 2 that had none.", "In 14 random cases with no spin in the narrower cells, VASP's r²SCAN+rVV10 gave the saddles' heights over their two ends within 0.008 eV of this program's on average (1.0% of their mean size), and 0.04 eV at worst."], "search": "The learned potential PET-MAD relaxed 68 starts, and then 32 changes to the lowest. Some were set aside, as a spectator rose out of contact with the slab (9 starts); a spectator broke up (2 starts). Another learned potential relaxed the lowest again. DFT relaxed 2 of the proposed structures.", "reaction": "Ru(solid) → Ru*", "its_energy_eV": {"covered": {"rev-vdW-DF2": 1.28, "r²SCAN+rVV10": 1.15, "optB88-vdW": 1.3, "RPBE": 1.14, "range": "0.16 eV, 13% of their mean size (0.15 eV without RPBE)", "signs": "agree"}, "clean": {"rev-vdW-DF2": 1.54, "r²SCAN+rVV10": 1.83, "optB88-vdW": 1.37, "RPBE": 1.11}}, "rise_from_the_clean_face_eV": {"rev-vdW-DF2": -0.26, "r²SCAN+rVV10": -0.68, "optB88-vdW": -0.07, "RPBE": 0.03, "range": "0.71 eV, 273% of their mean size (0.61 eV without RPBE)", "signs": "too near zero to tell"}, "in_rev-vdW-DF2": {"bonded": "Ru to 4 Al and 1 Ru; Ru to a spectator's C (×2)", "bonded_on_the_clean_face": "Ru to 4 Al and 1 Ru", "bonds_to_the_slab_Å": {"Ru1–Al(s)": [2.51, 2.51, 2.52, 2.52], "Ru1–Ru(s)": [3.0]}, "bader_charge_e": -1.07, "work_function_eV": {"the_layer_alone": 4.9, "with_it": 4.41}, "wavenumbers_cm-1": "142 188 237", "to_the_nearest_spectators_Å": ["Ru1–C(l) 2.16", "Ru1–C(l) 2.16", "Ru1–H(l) 3.65"], "structure_Å": "Ru1 0.00 0.00 1.30; Ru(s) -0.03 0.02 -1.71; Al(s) -2.01 -0.35 -0.19; Al(s) 0.39 -2.00 -0.17; Al(s) 1.96 0.41 -0.22; Al(s) -0.39 2.02 -0.15; C(l) -0.16 2.01 2.06; C(l) 0.26 -2.01 2.05; H(l) 3.46 -0.55 2.30"}, "run_times": ["a search for a fragment's layers with the learned potential PET-MAD (140 atoms): 3,608 s on 16 vCPUs (AMD EPYC).", "anneals by molecular dynamics, and relaxations with a learned potential, and not DFT (108 atoms): 121 s on one shared H100.", "relaxations with a learned potential, and not DFT, 2 runs (108 to 109 atoms): 1 s each on one shared H100.", "rev-vdW-DF2 relaxation of a slab in our DFT code, 6 runs (108 to 109 atoms): 53 to 600 s each on 16 vCPUs (AMD EPYC, Intel Xeon).", "rev-vdW-DF2 single point on a slab in our DFT code, with a search for lower electronic states, 3 runs (108 to 109 atoms): 84 to 816 s each on 16 vCPUs (AMD EPYC, Intel Xeon).", "a search for a fragment's poses with the learned potential PET-MAD (85 atoms): 75 s on 16 vCPUs (AMD EPYC).", "a search for a fragment's poses among spectators with the learned potential PET-MAD (109 atoms): 432 s on 16 vCPUs (AMD EPYC).", "r²SCAN+rVV10 single point on a slab in our DFT code, with a search for lower electronic states, 2 runs (108 to 109 atoms): 127 to 163 s each on 16 vCPUs (AMD EPYC).", "optB88-vdW single point on a slab in our DFT code, with a search for lower electronic states, 2 runs (108 to 109 atoms): 45 to 47 s each on 16 vCPUs (AMD EPYC).", "RPBE single point on a slab in our DFT code, with a search for lower electronic states, 2 runs (108 to 109 atoms): 37 to 57 s each on 16 vCPUs (AMD EPYC, Intel Xeon).", "rev-vdW-DF2 force constants of an adsorbate by finite differences in our DFT code (109 atoms): 114 s on 16 vCPUs (AMD EPYC)."]}